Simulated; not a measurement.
{"property": "migration barrier, by several methods", "host": "Ga2O3", "host_structure": "β-phase", "defect": "interstitial Ge", "charge": 2, "unpaired_electrons": 0, "definition": "The highest point of the lowest path that was found on which the guest can travel without end in at least one direction, counted from the defect's lowest form (a form is a relaxed local minimum), at a fixed charge and spin. As for diffusion in equilibrium, the path needn't pass through that form, though a guest that starts there has to get out of it first. The guest may take a host atom's site while that atom stays beside it (within 3.3 Å for the lowest form, unless the path has a lower one, and about 4.5 Å on the way, or 0.3 Å more in the larger cell). It leaves out the energy to form the defect, and any trapping at others. That path is r²SCAN's, for travel along [0 1 0]. A rough first look in r²SCAN tried the charges +4, +2 and 0. This one was taken as the lowest of those over part of the gap. It needn't be the stable one at a given Fermi level.", "in_every_method": "The structures are r²SCAN's, in fixed supercells on the host's r²SCAN lattice, and the other methods' values are at those. A method shares the doubts of those that it builds on. There is no zero-point, thermal or spin–orbit term, and the two functionals have no added dispersion term. The values are for supercells with no spin polarisation, and a state with opposite moments on two parts of the defect can be lower. A charged cell has a uniform background, and no correction, which would nearly cancel in a barrier.", "check_against_measurements": "The only measured barriers of interstitials in oxides were of H, Li and He in TiO₂, SnO₂ and In₂O₃. The methods agreed far better with each other than with those. The search can miss a lower form or path, which no later method would mend, and a measured barrier can include trapping or be along a harder direction.", "methods": [{"method": "r²SCAN", "program": "dft", "how": "Plane-wave PAW DFT, on the host's r²SCAN lattice, with the supercell fixed and all atoms free. Forms were relaxed from many starts and joined by climbing-image elastic bands, in r²SCAN at 420 eV, in 90 sites with one mean-value k-point. The search then went on from its low forms and hops in 240 sites with one mean-value k-point. In all it took 184 relaxations and 202 bands in r²SCAN. r²SCAN's barrier is from single points on the deciding structures, at 520 eV with 2×2×2 k-points. Those runs were made earlier, and aren't among the times below.", "known_error": "It missed 5 measured barriers in oxides by 0.42 eV on average (at worst 1.16 too low).", "barrier_eV": 0.8}, {"method": "HSE06", "program": "dft", "how": "r²SCAN's value, plus the change from r²SCAN to HSE06 in self-consistent single points, in 90 sites at 520 eV with one mean-value k-point.", "known_error": "It missed 5 measured barriers in oxides by 0.44 eV on average (at worst 1.17 too low).", "barrier_eV": 0.83}, {"method": "RPA+ on r²SCAN's orbitals", "program": "dft", "how": "r²SCAN's value, plus the change from r²SCAN to exact exchange with random-phase correlation and a local short-range correction, evaluated once on r²SCAN's orbitals. That is for the whole cell of 90 sites at 500 eV, without the cores' correlation, at the one k-point (½, ½, 0).", "known_error": "It missed 5 measured barriers in oxides by 0.47 eV on average (at worst 1.16 too low). Another k-point moved its change by up to 0.24 eV in a test with a small gap, and by 0.03 or less in four others.", "barrier_eV": 0.83, "each_run_with_its_scf": ["22.2 minutes on 32 vCPUs, with 25 GiB", "26.8 minutes on 32 vCPUs, with 25 GiB"]}, {"method": "RPA+ on HSE06's orbitals", "program": "dft", "how": "HSE06's value, plus the change from HSE06 to exact exchange with random-phase correlation and a local short-range correction, evaluated once on HSE06's orbitals. That is for the whole cell of 90 sites at 500 eV, without the cores' correlation, at the one k-point (½, ½, 0).", "known_error": "It missed 5 measured barriers in oxides by 0.47 eV on average (at worst 1.16 too low). Other k-points moved its change by up to 0.05 eV in five hops in Si and Ge.", "barrier_eV": 0.83, "each_run_with_its_scf": ["38.0 minutes on 32 vCPUs, with 35 GiB", "27.3 minutes on 32 vCPUs, with 35 GiB"]}, {"method": "CCSD(T) embedded in RPA+", "program": "dft", "how": "The value in RPA+ on HSE06's orbitals, plus the change when coupled cluster with singles, doubles and perturbative triples replaces it for a region around the defect, in the same cell and at the same k-point. It keeps about 8 to 11 virtual natural orbitals for each occupied one, with an MP2 correction for more. The rest of the crystal stays in RPA+.", "known_error": "It missed 5 measured barriers in oxides by 0.46 eV on average (at worst 1.13 too low). A larger region or more virtual orbitals moved it by up to 0.03 eV in five simple closed-shell hops.", "why_null": "It wasn't run, since a region of whole shells, with all the nearest neighbours of the atoms that change, would have over about 48 occupied orbitals, the limit that was set for these machines' memory.", "barrier_eV": null}], "structures": {"about": "r²SCAN's places in the smaller cell, in Å, of the atoms near the change, at the minimum and then at the saddle, where like atoms are paired by nearness. The saddle needn't lie beside the minimum, so the arrows needn't show a single hop, and an atom's periodic image may be nearer to the guest than the place that is shown.", "unit_cell_ang": [[12.255, 0.0, 0.0], [0.0, 3.039, 0.0], [-1.386, 0.0, 5.64]], "supercell_ang": [[0.0, -9.117, 0.0], [7.513, -4.558, -5.64], [10.869, 0.0, 5.64]], "atoms": ["Ge 0.00 0.00 0.00 → -0.46 -0.02 -3.09", "Ga -1.72 0.00 1.50 → -0.63 -0.01 0.59", "O -2.02 0.00 -2.67 → -2.23 0.01 -2.99", "O 1.61 0.00 0.81 → 1.29 -0.01 0.85", "O -0.34 1.56 -0.98 → -0.47 1.56 -0.83", "O -0.34 -1.56 -0.98 → -0.47 -1.57 -0.80", "O -1.18 -1.77 1.93 → -1.00 -1.52 1.71", "O -1.17 1.76 1.93 → -0.99 1.52 1.70", "O 0.32 -1.50 -4.01 → 0.42 -1.46 -3.99", "O 0.32 1.49 -4.01 → 0.41 1.45 -3.96", "O -2.81 0.00 -0.12 → -2.54 0.00 -0.24", "O -3.29 0.00 2.69 → -3.36 0.00 2.87", "Ga 0.98 -1.58 -2.34 → 1.03 -1.51 -1.94", "Ga 0.99 1.58 -2.34 → 1.04 1.53 -1.97", "O 1.79 0.00 -1.83 → 2.06 0.01 -1.81", "Ga -4.31 0.00 1.05 → -3.89 0.00 1.12", "Ga 0.77 0.00 -5.17 → 0.94 -0.01 -5.40", "O -1.13 0.00 -5.81 → -1.13 0.00 -5.82", "Ga -2.43 0.00 -4.48 → -2.72 0.00 -4.86", "Ga -0.42 -1.58 3.60 → -0.51 -1.52 3.47", "Ga -0.42 1.58 3.60 → -0.51 1.51 3.47", "Ga -2.42 -1.53 -1.58 → -2.44 -1.61 -1.45", "Ga -2.42 1.53 -1.58 → -2.43 1.61 -1.46", "Ga -0.63 -3.06 0.57 → -0.61 -3.04 0.56", "Ga -0.62 3.05 0.57 → -0.61 3.04 0.55", "O 0.51 0.00 3.65 → 0.49 0.00 3.75", "Ga 2.45 -1.60 1.19 → 2.30 -1.52 1.15", "Ga 2.45 1.60 1.19 → 2.29 1.51 1.14"]}, "run_times": ["r²SCAN single point, in the DFT code, 2 runs (91 atoms): 11 s each on 16 vCPUs (AMD EPYC).", "HSE06 single point, in the DFT code, 2 runs (91 atoms): 44 to 47 s each on 16 vCPUs (AMD EPYC).", "RPA+ single point on r²SCAN's orbitals, in the DFT code, 2 runs (91 atoms): 1,332 to 1,612 s each on 32 vCPUs (AMD EPYC).", "RPA+ single point on HSE06's orbitals, in the DFT code, 2 runs (91 atoms): 1,641 to 2,283 s each on 32 vCPUs (AMD EPYC)."]}